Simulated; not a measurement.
{"formula": "Ca2Fe2O7", "space_group": "Imma", "property": "lattice thermal conductivity", "of": {"temperature_K": 600}, "method": {"name": "the phonons' Boltzmann equation with three-phonon, four-phonon and isotope scattering but none by electrons or spins, and wave-like tunnelling between branches, on forces from r²SCAN+U", "program": "The DFT code, phono3py 4.13 and FourPhonon 1.3, with our own scripts for the force constants", "known_error": "In our tests near 300 K, some in PBEsol, crystals that were too anharmonic for this method or had imaginary modes came out at 0.3 to 4 times the measured value."}, "notes": ["The crystal is taken as perfectly ordered, and any mixing of its elements on one kind of site, as in a solid solution, would usually lower the conductivity, and greatly if their masses differ widely.", "An element's sites are numbered in the order in which the structure lists them.", "The supercells' electrons are smeared by 0.2 eV, which weakens any anomaly that comes from the Fermi surface.", "Wavevectors q are in the reciprocal axes of the conventional cell.", "The remaining notes are on the crystal's structure and ground state.", "r²SCAN+U can choose the wrong magnetic order, or give one to a crystal that really has none."], "caution": "Some of these results are doubtful; see the notes after them.", "values": {"conductivity_W_per_m_K": null}, "structure": {"cell": {"a": 6.95, "b": 9.746, "c": 7.17}, "sites": [["Ca", "4a", 0, 0, 0], ["Ca", "4c", 0.25, 0.25, 0.25], ["Fe", "4b", 0, 0, 0.5], ["Fe", "4d", 0.25, 0.25, 0.75], ["O", "4e", 0, 0.25, 0.8482], ["O", "8h", 0, 0.091, 0.2796], ["O", "16j", 0.2032, 0.1192, 0.5666]], "relaxed_in": "r²SCAN+U (U = 2.5 eV on Fe)", "starting_structure": "a guess, made by putting other elements into another crystal's structure, and relaxing or resizing it with learned potentials"}, "ground_state": {"method": "r²SCAN+U", "program": "dft", "energy_above_hull_meV_per_atom": 135, "magnetic_order": "antiferromagnetic", "kind_of_order_is_decided_in_this_method": false}, "notes_on_the_results": {"notes": ["The conductivity isn't settled, since at 600 K the calculated widths of its phonons are on average 8.1% of their frequencies, and we trust this perturbation theory only up to 8%. The fitted force constants give no imaginary phonon.", "The solution itself came to 2.01 W/(m K), as a mean over directions. That and the figures below may be far off, and count as no values. In our tests, crystals that were too anharmonic mostly came out at 0.4 to 0.9 times their measured conductivities, but CuI at 4 times. The force constants were fitted to the forces in 64 randomly displaced supercells, without the long-range forces of Born charges, which need a gap.", "By direction, the solution came to 2.24 W/(m K) along a, 2.16 along b and 1.62 along c.", "The forces are those of the antiferromagnetic state that was calculated, at 0 K. Its spins or orbitals then have less symmetry than the crystal, so the fit averages the force constants over their domains, and misses the harmonic forces by 5.5%. Heat that the spins carry is left out, and so is their scattering of phonons. That scattering would lower the lattice's part, above all where the spins are disordered. In r²SCAN+U the crystal has no gap, or one of under 0.1 eV. Heat that electrons carry, which is most of a good metal's, is left out, and so is their scattering of phonons. In our test, InAs, InSb and black phosphorus, whose calculated gaps are under 0.1 eV, came within 13% of their measured conductivities. Cu, TiC and θ-TaN came within 15% of the lattice's part in published calculations that have that scattering, but W was 4 times as high. Al was about 2 to 3.5 times as high as published even without it. TiN, HfN, TaC and NbC, which were checked for their high values, were 4 to 9 times as high as published lattice parts.", "The heat capacity is 3.52 MJ/(m³ K). In displacements as large as classical thermal motion's, the cubic forces are 24% of the harmonic ones. The strongest bonds set that figure, which says little of a loosely held atom. Over all the modes, most of which carry little heat, the phonons' widths are on average 8.1% of their frequencies. Four-phonon collisions make 18% of the scattering of those that carry the heat.", "Half of the heat is carried by phonons below 83 cm⁻¹, and nine tenths below 355, in a spectrum that reaches 650. Half is carried by free paths of over 5.7 nm, in modes that hold 0.40% of the heat capacity. Half is carried by phonons that are faster than 4.0 km/s, and half by those that live longer than 1.3 ps. These medians follow whichever modes still carry the heat, so more scattering can raise them.", "By frequency, in steps of 50 cm⁻¹ from zero, the shares of the heat are 22, 35, 16, 5, 5, 3, 3, 3, 2 and 1%, with 4% above 500. By branch, counted from the lowest at each wavevector, the first 6 carry 19, 22, 13, 3, 7 and 6%, and the other 60 together 30%.", "These are the 8 modes with the largest shares of the heat on this mesh of 250 wavevectors, each with its number of equivalent wavevectors, its frequency, speed and lifetime, and their joint share: branch 3 at q = (0, 1/5, 0), ×2, 51 cm⁻¹, 7.3 km/s, 7.0 ps, 6.0%; branch 2 at q = (1/5, 1/5, 0), ×4, 51 cm⁻¹, 4.2 km/s, 7.0 ps, 5.1%; branch 1 at q = (1/5, 0, 0), ×2, 42 cm⁻¹, 4.2 km/s, 9.6 ps, 4.3%; branch 1 at q = (0, 0, 1/5), ×2, 39 cm⁻¹, 4.1 km/s, 9.1 ps, 3.8%; branch 3 at q = (1/5, 0, 0), ×2, 79 cm⁻¹, 7.8 km/s, 2.1 ps, 3.3%; branch 2 at q = (0, 1/5, 0), ×2, 34 cm⁻¹, 4.9 km/s, 8.7 ps, 3.3%; branch 2 at q = (0, 1/5, 1/5), ×4, 51 cm⁻¹, 4.2 km/s, 4.3 ps, 3.1%; branch 1 at q = (0, 1/5, 1/5), ×4, 47 cm⁻¹, 3.9 km/s, 4.4 ps, 2.7%. The modes nearest Γ also stand for the longer waves that the mesh misses, so their shares, and those of the lowest frequencies, depend on the mesh. The four-phonon rates are sampled at random, so the lifetime and share of a mode that is scattered mostly that way can be far off.", "It would be 16% higher without four-phonon scattering, the same with one isotope of each element, and the same by relaxation times. Tunnelling between modes gives 45% of it, or 0.90 W/(m K), which is left out of the shares of the heat above. Our own correction for the longest sound waves, which phono3py's mesh samples poorly, gives 10% of the conductivity. In grains of 100 nm, whose walls scatter every phonon, it is 1.86 W/(m K), or 93% as much. That includes 0.90 W/(m K) of tunnelling, which was calculated again with the walls' scattering added to the modes' widths. Of the heat in those grains, tunnelling aside, half is carried below 97 cm⁻¹ and nine tenths below 370, and the lowest three branches carry 49%. With tunnelling, the conductivity within such a grain is 2.07 W/(m K) along a, 1.99 along b and 1.52 along c. Tunnelling isn't calculated again for the mean values without four-phonon scattering and with one isotope of each element, but is held at 0.90 W/(m K).", "By the fitted force constants, the lowest optical mode at Γ is 78 cm⁻¹, with 89% of its kinetic energy on Ca (51% on Ca2 and 38% on Ca1); and the lowest mode of the waves that double the cell, at q = (1/2, 0, 1/2), is 82 cm⁻¹, with 96% of its kinetic energy on Ca (73% on Ca2 and 22% on Ca1). A mode can be low because its atoms are heavy, so these shares needn't show which atom is held most loosely.", "At 600 K its phonons are strongly damped. Heat then also shifts their frequencies, which is left out, and can change the value by a third or more.", "A separate calculation of its harmonic spectrum, by frozen waves, found no imaginary mode at its own wavevectors.", "The remaining notes are on the crystal's structure and ground state.", "The magnetic order is undecided, since the lowest states are too close to rank with confidence.", "In its magnetic order, a distortion shifts atoms by up to 0.02 Å, which is averaged out in the structure that is given.", "The crystal comes out as a metal with its U, which suits insulators: a U favours moments, and an order of charges or orbitals that would open a gap can be missed."]}, "run_times": {"this_property": ["Drawing of randomly displaced supercells: 2 s on 4 vCPUs (AMD EPYC).", "r²SCAN+U single point, 68 runs (spin-polarised): from 55 s (66 atoms, 24 k-points) to 7.3 min (110 atoms, 50 k-points) on 16 vCPUs (AMD EPYC), summing to 2.4 h.", "phono3py and FourPhonon, phonon Boltzmann transport with three-phonon scattering and randomly sampled four-phonon processes, after a fit of force constants to given forces (22 atoms, 250 three-phonon q-points): 4.4 min on 16 vCPUs (AMD EPYC).", "Together these used 40 vCPU-hours."]}}